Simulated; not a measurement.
{"formula": "C14H8Br2S2", "space_group": "C2/c", "property": "spin–orbit splittings at the band edges", "method": {"name": "r²SCAN with spin–orbit coupling", "program": "dft", "known_error": "In our tests on 11 semiconductors with no atom heavier than tellurium, r²SCAN's split-off energies were typically 5% under the measured ones (in Carrier and Wei, arXiv:cond-mat/0403409), while its gaps are usually too narrow, and its spin splittings have had only one test against measurement (Sakano et al., arXiv:1205.3005)."}, "notes": ["The bands, and so the gap, were made self-consistent with spin–orbit coupling, with no atom moved.", "The crystal has an inversion, which with time reversal keeps every level twofold, so no band's spins are split.", "Coordinates of k are in the reciprocal axes of the conventional cell.", "The remaining notes are on the crystal's structure and ground state.", "In a crystal of molecules, the gap in r²SCAN+rVV10 was typically 35 to 45% narrower than by G₀W₀ in our tests."], "structure": {"cell": {"a": 21.833, "b": 4.06, "c": 14.368, "beta": 103.54}, "sites": [["C", "8f", 0.0321, 0.1118, 0.2873], ["C", "8f", 0.0585, 0.1829, 0.6537], ["C", "8f", 0.0802, 0.0679, 0.7475], ["C", "8f", 0.0974, 0.3574, 0.6072], ["C", "8f", 0.1425, 0.1294, 0.7932], ["C", "8f", 0.1594, 0.416, 0.6555], ["C", "8f", 0.1824, 0.3039, 0.7487], ["H", "8f", 0.0477, 0.3625, 0.3077], ["H", "8f", 0.0797, 0.4471, 0.5349], ["H", "8f", 0.19, 0.4473, 0.12], ["H", "8f", 0.2304, 0.3557, 0.7865], ["S", "8f", 0.0197, 0.0798, 0.8985], ["Br", "8f", 0.1748, 0.0305, 0.4197]], "relaxed_in": "r²SCAN+rVV10", "starting_structure": "a measured one from the Crystallography Open Database"}, "values": {"r²SCAN_gap_without_the_coupling_eV": 2.98, "r²SCAN_gap_with_the_coupling_eV": 2.98, "valence_top_at": "Γ", "conduction_bottom_at": "zone-boundary point k = (1, 0, 0)", "valence_spin_splitting_meV": 0, "valence_spin_splitting_coefficient_α_eV_Å": 0, "conduction_spin_splitting_meV": 0, "conduction_spin_splitting_coefficient_α_eV_Å": 0}, "ground_state": {"method": "r²SCAN+rVV10", "program": "dft", "energy_above_hull_meV_per_atom": 179, "magnetic_order": "none"}, "notes_on_the_results": {"notes": ["Without the coupling, neither edge is a threefold level that lies clear of the other bands, so no split-off energy is given."]}, "run_times": {"this_property": ["r²SCAN single point, 2 runs (52 atoms): 6 s (20 k-points) and 14 s (81 k-points) on 16 vCPUs.", "r²SCAN single point with band energies, 2 runs (52 atoms, 20 k-points): 12 s (bands at 10 k-points) and 30 s (bands at 64 k-points) on 16 vCPUs (Intel Xeon).", "r²SCAN+SOC single point with band energies (52 atoms, 20 k-points, with a search for the band edges over many further k-points): 53 s on 16 vCPUs (Intel Xeon).", "Together these used 31 vCPU-minutes."]}}